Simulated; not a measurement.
{"step": "N(CH3)2* + N2H4* → HN(CH3)2* + NH2NH*", "face": "TiN(100)", "about": "Part of a network of reactions for the thermal atomic layer deposition of TiN on itself. The slab was cut from the crystal at rev-vdW-DF2's lattice (a = 4.230 Å), and is 6.4 Å thick, with its lowest 50% of atoms held and N and Ti outermost. In rev-vdW-DF2 it had the lowest surface energy of 6 endings with the film's own formula, of 6 low-index faces that aren't polar, each in its smallest cell. In rev-vdW-DF2's tests of this slab with Cl, CO and an adatom, a finer k-mesh than the energies' moved an energy of adsorption by up to 0.03 eV (1.4%), a wider cell (where the site was the same) by 0.010 eV (0.5%), and more held layers by 0.12 eV (6.2%), where the percentages are of those energies' mean size. Its low work function can bring the program's warning of density in the vacuum, but 7.5 Å more vacuum moved the energies of NH₃, NH₂ and Br by under 0.001 eV (0.1% of their binding). Vibrations are taken on a rigid slab, so by the reduced mass the stretch of a bond to one of its N, other than H's, can be a quarter or more too low.", "method": "Plane-wave PAW DFT in our DFT code. rev-vdW-DF2 made the structures and vibrations, from starts that learned potentials proposed, and r²SCAN+rVV10, optB88-vdW and RPBE are single points on those structures. optB88-vdW is close kin to rev-vdW-DF2, so their agreement shows little, and RPBE has no dispersion, so it binds large fragments too weakly. A star marks what is adsorbed. Each fragment is alone in its cell on a clean face, where a film that grows is crowded and rough. Energies are electronic, with no zero-point energy unless they say so. The slab is Ti48N48, with its lowest 48 atoms held, in a cell of 1.07 nm² by 22.5 Å, with a dipole correction. Its k-mesh is 2×2 shifted for structures and 3×3 for energies, which are extrapolated from a Gaussian smearing of 0.2 eV. Each energy had a search for lower electronic states. rev-vdW-DF2's also tested for a magnet, and the other methods have spin only where it found one. Wavenumbers are with the slab held still, so by the reduced mass the stretch of a bond to one of its atoms is too low, by up to about half where that atom is much the lighter. Reactants and products are each at their lowest found, and apart, from runs that aren't among those timed here. Atoms count as bonded within 1.22 times the sum of their covalent radii plus 0.1 Å, and hollows of different stacking aren't told apart.", "search": "The learned potential PET-MAD began 18 scans and 40 guesses with the bonds half made, and refined the lowest, which it also tried at 24 other places. Another learned potential climbed from 32 copies of the lowest tops. DFT tried 1 of the lowest paths, and a lower one may exist. Moves between sites and conformers are taken to be faster than the step. One calculator jumped between all these structures, which is the likely cause of any warning on its trajectory's energy.", "known_errors": ["Against 15 barriers of small molecules on Ru, Rh, Ir and NiAl, derived from measurements (three are those of functionals that match molecular beams, one of them RPBE), the mean absolute error was 0.41 eV (46% of the mean size) in rev-vdW-DF2, 0.50 (55%) in r²SCAN+rVV10, 0.35 (39%) in optB88-vdW and 0.16 (18%) in RPBE. On average rev-vdW-DF2 put the 7 from the gas 0.56 eV (77%) too low, the 5 splittings on the surface 0.29 eV (31%) too low and the 3 recombinations 0.28 eV (22%) too high. In rev-vdW-DF2, 29 differences between them of over 0.2 eV (0.87 on average) were 58% off, and 86% had the right sign. So rev-vdW-DF2 missed our pass mark (0.2 eV and 25%, with differences under 50% off and 85% right in sign). RPBE met it. Trends between faces are barely tested. No measured case had a halogen, a precursor or a large ligand, or was on Mo or a silicide.", "A random 162 steps were searched again on PET-MAD alone, about three times as hard and from another seed. In rev-vdW-DF2 its top was over 0.1 eV lower (about 14% of a typical barrier) in 24, and that much higher in 11. Only 10 of the lower ones were converged saddles that lead to the products, and those were at most 0.5 eV lower.", "As a test of the program alone, VASP made r²SCAN+rVV10 single points on the same structures for 1099 steps of smaller fragments without spin. Its barriers differed from our DFT code's by a mean 0.004 eV (0.6% of their mean size), and by at most 0.03."], "outcome": "The top is a saddle that was converged on DFT's forces, with a negative curvature along its mode. DFT relaxations from its two sides gave the structures before and after it. Those could stop at 0.05 eV/Å, so either may be a shelf and no true minimum.", "top_above_the_reactants_eV": {"rev-vdW-DF2": -0.39, "r²SCAN+rVV10": -0.42, "optB88-vdW": -0.38, "RPBE": -0.22, "range": "0.20 eV, 57% of their mean size (0.04 eV without RPBE)"}, "reaction_energy_eV": {"rev-vdW-DF2": -0.26, "r²SCAN+rVV10": -0.29, "optB88-vdW": -0.27, "RPBE": -0.25, "range": "0.04 eV, 15% of their mean size (0.03 eV without RPBE)", "signs": "agree"}, "rates": {"about": "By transition-state theory, at kT/h over the highest in free energy of the top and the two sides, with no tunnelling, diffusion or count of equivalent paths. Where two fragments meet, a constant is per site, and is to be multiplied by both coverages. The adsorbate's atoms vibrate harmonically on a rigid slab, with imaginary modes and those under 50 cm⁻¹ raised to that, which understates the entropy of what is loosely bound.", "°C": [200, 300, 400], "forward": "In every method its free energy only falls, so it's at the theory's ceiling of kT/h, about 1e13 per s.", "backward": {"rev-vdW-DF2_zero_point_change_to_the_top_eV": -0.13, "rev-vdW-DF2_prefactor_over_the_top_at_300_°C_per_s": "7.2e+11", "log10_rate_constant_per_s": {"rev-vdW-DF2": [10.6, 11.1, 11.5], "r²SCAN+rVV10": [10.3, 10.9, 11.3], "optB88-vdW": [10.4, 11.0, 11.4], "RPBE": [10.7, 11.2, 11.5], "range": [0.4, 0.3, 0.2], "range_without_RPBE": [0.3, 0.2, 0.2]}}}, "in_rev-vdW-DF2": {"apart": {"N(CH3)2*": "N to 1 Ti", "N2H4*": "N to 1 Ti (×2)", "HN(CH3)2*": "N to 1 Ti", "NH2NH*": "N to 1 Ti (×2)"}, "along_the_path": {"before": {"eV_against_the_top_on_the_structures_mesh": -0.05, "parting_N13–H15_Å": 1.08, "forming_N5–H15_Å": 1.74, "bonded": "N to 1 Ti (×3)"}, "top": {"eV_against_the_top_on_the_structures_mesh": 0.0, "parting_N13–H15_Å": 1.24, "forming_N5–H15_Å": 1.39, "bonded": "N to 1 Ti (×3)"}, "after": {"eV_against_the_top_on_the_structures_mesh": -0.22, "parting_N13–H15_Å": 1.8, "forming_N5–H15_Å": 1.06, "bonded": "N to 1 Ti (×3)"}}, "at_the_top": {"bonds_to_the_slab_Å": {"N5–Ti(s)": [2.17], "N10–Ti(s)": [2.39], "N13–Ti(s)": [2.23]}, "own_bonds_Å": {"C1–N5": 1.46, "N5–C6": 1.46, "N10–N13": 1.47, "N13–H15": 1.24}, "bader_charge_e": -0.62, "bader_charges_e": {"C1": 0.34, "N5": -1.09, "C6": 0.33, "N10": -0.71, "N13": -0.79}, "work_function_eV": {"clean": 3.17, "with_it": 2.67}, "d_band_centre_of_the_bonded_atoms_when_clean_eV": 0.79, "largest_move_of_a_slab_atom_Å": 0.16, "wavenumbers_cm-1": "829i 71 113 123 153 185 213 233 250 272 286 298 412 467 471 583 713 891 923 1026 1062 1086 1117 1127 1189 1210 1310 1371 1399 1409 1430 1434 1444 1485 1563 1666 2827 2837 2871 2875 2910 2950 3287 3318 3371", "structure_Å": "C1 0.00 0.00 2.87; H2 -0.75 -0.65 2.39; H3 0.95 -0.56 2.87; H4 -0.30 0.14 3.93; N5 0.09 1.27 2.17; C6 0.95 2.18 2.92; H7 0.92 3.19 2.46; H8 2.00 1.85 2.94; H9 0.61 2.29 3.97; N10 -3.35 1.21 2.16; H11 -4.24 1.64 2.40; H12 -3.10 0.56 2.91; N13 -2.34 2.27 2.08; H14 -2.49 2.94 2.84; H15 -1.19 1.78 2.18; Ti(s) 0.33 1.26 0.01; Ti(s) -3.79 0.45 -0.06; Ti(s) -2.17 2.94 -0.05"}}, "notes": ["In rev-vdW-DF2, r²SCAN+rVV10, optB88-vdW, RPBE the top lies below the reactants or the products, so the barrier is only the rise to the higher of those."], "notes_on_the_results": {"doubts": ["The minimum just after the top lies 0.35 eV below the products apart, so the way back from there is that much higher.", "The minimum just before the top, with the reactants side by side, lies 0.44 eV below them apart, so the barrier from there is that much higher."]}, "run_times": ["a search for a fragment's poses with the learned potential PET-MAD (105 atoms): 647 s on 16 vCPUs (AMD EPYC).", "a search for a step's saddles with the learned potential PET-MAD (111 atoms): 816 s on 16 vCPUs (AMD EPYC).", "rev-vdW-DF2 search for a saddle and its ends in our DFT code, with the learned potential PET-MAD choosing the steps (111 atoms): 855 s on 16 vCPUs (Intel Xeon).", "rev-vdW-DF2 relaxation of a slab in our DFT code (96 atoms): 72 s on 16 vCPUs (Intel Xeon).", "rev-vdW-DF2 single point on a slab in our DFT code, with a search for lower electronic states, 3 runs (96 to 111 atoms): 50 to 317 s each on 16 vCPUs (AMD EPYC, Intel Xeon).", "r²SCAN+rVV10 single point on a slab in our DFT code, with a search for lower electronic states, 2 runs (96 to 111 atoms): 131 to 189 s each on 16 vCPUs (AMD EPYC).", "optB88-vdW single point on a slab in our DFT code, with a search for lower electronic states, 2 runs (96 to 111 atoms): 79 to 105 s each on 16 vCPUs (Intel Xeon).", "RPBE single point on a slab in our DFT code, with a search for lower electronic states, 2 runs (96 to 111 atoms): 47 to 59 s each on 16 vCPUs (Intel Xeon).", "searches for saddles and their ends with a learned potential, and not DFT (111 atoms): 23 s on one shared H100.", "rev-vdW-DF2 force constants of an adsorbate by finite differences in our DFT code, 3 runs (111 atoms): 408 to 520 s each on 16 vCPUs (AMD EPYC)."]}